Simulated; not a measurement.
{"formula": "Cs3NpCl6", "space_group": "C2/m", "property": "orbital make-up of the electronic states", "method": {"name": "r²SCAN+U (U = 1 eV on Np), with Löwdin's projections of the states", "program": "dft", "known_error": "We haven't tested it with a U on an f shell, and without a U another choice of orbitals often changes a share by 10 to 60% of itself, and typically moves a centre by 0.1 eV, or by 0.3 for an early metal's d and 0.7 for a metal's p."}, "notes": ["The DFT code projects the states on free atoms' orbitals, made orthogonal by Löwdin's method, and our own script averages over energy, so counts and shares are approximate.", "A shell's centre is the mean energy of the middle 80% of its filled states, over all its element's atoms, and its marks are the means around their 10% and 90% points. Its count includes its share of the bonds, so a formally empty shell has one too.", "Energies are from the valence-band top, and states are counted down to −12 eV, or −17 for Cs 5p, Np 6d and Cl 3p. A shell may have gaps between its marks, so its centre is a mean and needn't be a level. Weight in a distant band can pull a mark far out, and the centre too.", "The U lowers the filled states of the shell that it acts on and raises the empty ones, so these figures depend on its size.", "In reality the 5f states of Np are much changed by spin–orbit coupling and by correlation, which are left out, so their figures are only a rough guide.", "The shares of the highest filled and the lowest empty state are means over any states that are degenerate with them. Those within 0.3 eV can differ, since a flatter band nearby can outweigh that state.", "The rest of the states lies in shells that aren't named, such as most elements' outer s, or in no orbital, as between the atoms. Most metals' empty p shells aren't projected on, so their neighbours' counts and shares take in part of that weight.", "The empty d shell of Cs isn't projected on, so the other atoms' shares take in part of that weight.", "The d shell of Np is wide enough to take in part of the neighbours' states, so its weight in the filled states can be too high.", "These states are calculated without spin–orbit coupling, which would split Cs 5p.", "The remaining notes are on the crystal's structure and ground state.", "The ground state's moments on neptunium are the spins alone, without the orbital moments that spin–orbit coupling brings. The real moments on neptunium, and their order, may be quite different, or they may vanish.", "With spin–orbit coupling a gap in r²SCAN+U is usually too narrow, so it needn't be nearer the real one than the gap without.", "r²SCAN+U can choose the wrong magnetic order, or give one to a crystal that really has none."], "caution": "The crystal's structure or ground state is in some doubt; see the notes after the results.", "structure": {"cell": {"a": 13.97, "b": 8.064, "c": 8.511, "beta": 122.25}, "sites": [["Cs", "2a", 0, 0, 0], ["Cs", "4i", 0.2417, 0, 0.7276], ["Np", "2d", 0, 0.5, 0.5], ["Cl", "4i", 0.2869, 0, 0.178], ["Cl", "8j", 0.073, 0.2634, 0.3542]], "relaxed_in": "r²SCAN+U (U = 1 eV on Np)", "starting_structure": "a calculated one from the Alexandria database"}, "values": {"filled_shells": {"Cs 5p": {"electrons_per_atom": 6.0, "centre_eV": -8.3, "lower_mark_eV": -8.4, "upper_mark_eV": -8.1}, "Np 6d": {"electrons_per_atom": 1.7, "centre_eV": null, "lower_mark_eV": null, "upper_mark_eV": -3.3}, "Np 5f": {"electrons_per_atom": 4.2, "centre_eV": -0.28, "lower_mark_eV": -2.0, "upper_mark_eV": 0.0}, "Cl 3p": {"electrons_per_atom": 5.6, "centre_eV": -3.07, "lower_mark_eV": -3.8, "upper_mark_eV": -2.6}}, "shares_within_0.3_eV_of_the_valence_band_top_percent": {"Np 5f": 91, "Cl 3p": 8, "the rest": 1}, "shares_within_0.3_eV_of_the_conduction_band_bottom_percent": {"Np 5f": 95, "Cl 3p": 3, "the rest": 2}, "shares_of_the_highest_filled_state_percent": {"Np 5f": 89, "Cl 3p": 11, "the rest": 1}, "shares_of_the_lowest_empty_state_percent": {"Np 5f": 97, "Cl 3p": 1, "the rest": 2}, "other_spins_edge_below_the_valence_band_top_eV": 2.41, "other_spins_edge_above_the_conduction_band_bottom_eV": 0.44, "top_and_bottom_have_opposite_spins": false}, "ground_state": {"method": "r²SCAN+U", "program": "dft", "energy_above_hull_meV_per_atom": 27, "magnetic_order": "ferromagnetic", "kind_of_order_is_decided_in_this_method": false}, "notes_on_the_results": {"notes": ["Part of Np 6d lies far down, among the s bands, which pull its lower mark down to −15.3 eV, and can pull its centre too, which comes out at −5.65 eV, so neither is given as a value.", "The highest energy at which Cs 5p holds most of the states is −8.10 eV, and the next band begins 3.85 eV above that.", "The remaining notes are on the crystal's structure and ground state.", "The crystal lies 27 meV per atom above another structure of this formula, one built by analogy with a form of Cs₃PrCl₆, in space group C2/c.", "The magnetic order is undecided, since the lowest states are too close to rank with confidence. The spins lie 8.1 Å or more apart and hardly couple, so they would be paramagnetic at all but the lowest temperatures.", "The electrons with a U may settle in several states, and this is the lowest that a search found in this cell."]}, "run_times": {"this_property": ["r²SCAN+U single point with density of states (10 atoms, 100 k-points, 800-point k-mesh for the density of states, spin-polarised): 89 s on 16 vCPUs (AMD EPYC)."]}}